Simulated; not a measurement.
{"formula": "C7H18Br2N4OPdS", "space_group": "P-1", "property": "electric field gradients and quadrupole couplings", "method": {"name": "r²SCAN+rVV10", "program": "dft", "known_error": "In our tests on 74 crystals, 83 quadrupole couplings of various elements lay typically 10% from the measured ones, and within 25% four times in five, though small ones can be far off."}, "notes": ["The gradients are for atoms at rest. Vzz is the tensor's principal value of largest size. A coupling is the size of eQVzz/h, for the isotope's tabulated quadrupole moment Q (Stone, IAEA, INDC(NDS)-0833, 2021). A site's number counts its element's sites in the structure's order.", "Our tests had no ²H, and no ¹⁴N in a molecule. Where water or a CH₃, NH₃ or NH₄ group turns, a measured coupling is an average, and can be far smaller.", "The remaining notes are on the crystal's structure and ground state.", "In a crystal of molecules, the gap in r²SCAN+rVV10 was typically 35 to 45% narrower than by G₀W₀ in our tests."], "caution": "Some of these results are doubtful; see the notes after them.", "structure": {"cell": {"a": 7.435, "b": 8.897, "c": 10.456, "alpha": 81.99, "beta": 88.1, "gamma": 81.28}, "sites": [["N", "2i", 0.0403, 0.2329, 0.4091], ["N", "2i", 0.1182, 0.39, 0.6943], ["N", "2i", 0.1326, 0.3069, 0.4901], ["N", "2i", 0.2062, 0.8841, 0.6168], ["H", "2i", 0.0181, 0.962, 0.7566], ["H", "2i", 0.0388, 0.3909, 0.7754], ["H", "2i", 0.0729, 0.257, 0.3114], ["H", "2i", 0.1354, 0.1353, 0.9641], ["H", "2i", 0.1719, 0.7958, 0.8134], ["H", "2i", 0.2493, 0.9777, 0.7816], ["H", "2i", 0.2497, 0.5413, 0.7725], ["H", "2i", 0.3019, 0.0735, 0.0888], ["H", "2i", 0.2798, 0.4525, 0.3654], ["H", "2i", 0.2842, 0.5482, 0.6036], ["H", "2i", 0.3137, 0.9301, 0.5741], ["H", "2i", 0.3699, 0.1525, 0.9296], ["H", "2i", 0.3664, 0.2513, 0.3848], ["H", "2i", 0.3948, 0.3577, 0.5096], ["H", "2i", 0.4008, 0.3925, 0.7111], ["H", "2i", 0.4379, 0.4471, 0.1559], ["H", "2i", 0.4677, 0.2398, 0.1872], ["H", "2i", 0.4566, 0.6659, 0.9631], ["Pd", "2i", 0.1639, 0.7862, 0.3621], ["C", "2i", 0.055, 0.3184, 0.6063], ["C", "2i", 0.109, 0.8201, 0.5417], ["C", "2i", 0.1589, 0.9052, 0.75], ["C", "2i", 0.262, 0.1559, 0.0034], ["C", "2i", 0.2737, 0.4721, 0.6939], ["C", "2i", 0.3039, 0.3469, 0.4338], ["C", "2i", 0.4419, 0.3409, 0.1145], ["O", "2i", 0.0883, 0.3457, 0.1586], ["S", "2i", 0.2225, 0.3466, 0.0466], ["Br", "2i", 0.2086, 0.7355, 0.132], ["Br", "2i", 0.4317, 0.9295, 0.3376]], "relaxed_in": "r²SCAN+rVV10", "starting_structure": "a measured one from the Crystallography Open Database"}, "values": {"sites": {"N1": {"Vzz_1e21_V_per_m2": -9.71, "asymmetry": 0.9, "isotope": "14N", "quadrupole_coupling_size_MHz": 4.8, "highest_NQR_line_MHz": 4.68}, "N2": {"Vzz_1e21_V_per_m2": -7.35, "asymmetry": 0.49, "isotope": "14N", "quadrupole_coupling_size_MHz": 3.63, "highest_NQR_line_MHz": 3.17}, "N3": {"Vzz_1e21_V_per_m2": -11.3, "asymmetry": 0.52, "isotope": "14N", "quadrupole_coupling_size_MHz": 5.57, "highest_NQR_line_MHz": 4.89}, "N4": {"Vzz_1e21_V_per_m2": -7.22, "asymmetry": 0.36, "isotope": "14N", "quadrupole_coupling_size_MHz": 3.57, "highest_NQR_line_MHz": 3.0}, "H1": {"Vzz_1e21_V_per_m2": 2.65, "asymmetry": 0.07, "isotope": "2H", "quadrupole_coupling_size_MHz": 0.183, "highest_NQR_line_MHz": 0.14}, "H2": {"Vzz_1e21_V_per_m2": 3.25, "asymmetry": 0.2, "isotope": "2H", "quadrupole_coupling_size_MHz": 0.224, "highest_NQR_line_MHz": 0.18}, "H3": {"Vzz_1e21_V_per_m2": 2.35, "asymmetry": 0.3, "isotope": "2H", "quadrupole_coupling_size_MHz": 0.162, "highest_NQR_line_MHz": 0.134}, "H4": {"Vzz_1e21_V_per_m2": 2.73, "asymmetry": 0.03, "isotope": "2H", "quadrupole_coupling_size_MHz": 0.188, "highest_NQR_line_MHz": 0.143}, "H5": {"Vzz_1e21_V_per_m2": 2.71, "asymmetry": 0.08, "isotope": "2H", "quadrupole_coupling_size_MHz": 0.187, "highest_NQR_line_MHz": 0.144}, "H6": {"Vzz_1e21_V_per_m2": 2.77, "asymmetry": 0.07, "isotope": "2H", "quadrupole_coupling_size_MHz": 0.191, "highest_NQR_line_MHz": 0.147}, "H7": {"Vzz_1e21_V_per_m2": 2.74, "asymmetry": 0.07, "isotope": "2H", "quadrupole_coupling_size_MHz": 0.189, "highest_NQR_line_MHz": 0.146}, "H8": {"Vzz_1e21_V_per_m2": 2.68, "asymmetry": 0.02, "isotope": "2H", "quadrupole_coupling_size_MHz": 0.185, "highest_NQR_line_MHz": 0.14}, "H9": {"Vzz_1e21_V_per_m2": 2.64, "asymmetry": 0.08, "isotope": "2H", "quadrupole_coupling_size_MHz": 0.182, "highest_NQR_line_MHz": 0.14}, "H10": {"Vzz_1e21_V_per_m2": 2.72, "asymmetry": 0.06, "isotope": "2H", "quadrupole_coupling_size_MHz": 0.188, "highest_NQR_line_MHz": 0.144}, "H11": {"Vzz_1e21_V_per_m2": 3.37, "asymmetry": 0.17, "isotope": "2H", "quadrupole_coupling_size_MHz": 0.233, "highest_NQR_line_MHz": 0.185}, "H12": {"Vzz_1e21_V_per_m2": 2.69, "asymmetry": 0.04, "isotope": "2H", "quadrupole_coupling_size_MHz": 0.186, "highest_NQR_line_MHz": 0.141}, "H13": {"Vzz_1e21_V_per_m2": 2.69, "asymmetry": 0.09, "isotope": "2H", "quadrupole_coupling_size_MHz": 0.186, "highest_NQR_line_MHz": 0.143}, "H14": {"Vzz_1e21_V_per_m2": 2.85, "asymmetry": 0.09, "isotope": "2H", "quadrupole_coupling_size_MHz": 0.197, "highest_NQR_line_MHz": 0.152}, "H15": {"Vzz_1e21_V_per_m2": 2.61, "asymmetry": 0.05, "isotope": "2H", "quadrupole_coupling_size_MHz": 0.181, "highest_NQR_line_MHz": 0.138}, "H16": {"Vzz_1e21_V_per_m2": 2.77, "asymmetry": 0.02, "isotope": "2H", "quadrupole_coupling_size_MHz": 0.191, "highest_NQR_line_MHz": 0.144}, "H17": {"Vzz_1e21_V_per_m2": 2.75, "asymmetry": 0.02, "isotope": "2H", "quadrupole_coupling_size_MHz": 0.19, "highest_NQR_line_MHz": 0.144}, "H18": {"Vzz_1e21_V_per_m2": 2.67, "asymmetry": 0.03, "isotope": "2H", "quadrupole_coupling_size_MHz": 0.185, "highest_NQR_line_MHz": 0.14}, "Pd": {"Vzz_1e21_V_per_m2": null}, "C1": {"Vzz_1e21_V_per_m2": -3.49, "asymmetry": 0.79}, "C2": {"Vzz_1e21_V_per_m2": -3.54, "asymmetry": 0.99}, "C3": {"Vzz_1e21_V_per_m2": 3.43, "asymmetry": 0.1}, "C4": {"Vzz_1e21_V_per_m2": 2.24, "asymmetry": 0.23}, "C5": {"Vzz_1e21_V_per_m2": 3.41, "asymmetry": 0.11}, "C6": {"Vzz_1e21_V_per_m2": 3.95, "asymmetry": 0.09}, "C7": {"Vzz_1e21_V_per_m2": 2.11, "asymmetry": 0.09}, "O": {"Vzz_1e21_V_per_m2": 16.7, "asymmetry": 0.13, "isotope": "17O", "quadrupole_coupling_size_MHz": 10.4, "highest_NQR_line_MHz": 3.1}, "S": {"Vzz_1e21_V_per_m2": -20.0, "asymmetry": 0.35, "isotope": "33S", "quadrupole_coupling_size_MHz": 33.5, "highest_NQR_line_MHz": 17.1}, "Br1": {"Vzz_1e21_V_per_m2": 25.2, "asymmetry": 0.16, "Vzz_axis": "towards a neighbouring Pd", "isotope": "79Br", "quadrupole_coupling_size_MHz": 188, "highest_NQR_line_MHz": 94.6}, "Br2": {"Vzz_1e21_V_per_m2": 26.9, "asymmetry": 0.21, "Vzz_axis": "towards a neighbouring Pd", "isotope": "79Br", "quadrupole_coupling_size_MHz": 201, "highest_NQR_line_MHz": 101}}}, "ground_state": {"method": "r²SCAN+rVV10", "program": "dft", "energy_above_hull_meV_per_atom": 240, "magnetic_order": "none"}, "notes_on_the_results": {"notes": ["In 10²¹ V/m², Vzz comes out as −2.84 (asymmetry 0.50) at Pd. That isn't given as a value, since it's what is left of large parts that cancel, on which our codes have disagreed.", "By Löwdin's projections, Br1's p orbital along the axis of Vzz holds 1.71 electrons, and the two across it 1.93 each on average; Br2's p orbital along the axis of Vzz holds 1.71 electrons, and the two across it 1.94 each on average. These counts move charge from anions to cations, so they compare only between sites with like neighbours, and to about 0.03 electron. In our tests such counts followed large changes of a gradient, but not always those of about 10%.", "Where the asymmetry is near 1, Vzz's sign and axis say little."]}, "run_times": {"this_property": ["r²SCAN+rVV10 single point with electric field gradients (68 atoms, 60 k-points): 44 s on 16 vCPUs (Intel Xeon).", "r²SCAN+rVV10 single point (68 atoms, 60 k-points): 64 s on 16 vCPUs (Intel Xeon).", "Together these used 29 vCPU-minutes."]}}